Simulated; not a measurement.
{"formula": "YInGa2S6", "space_group": "C2/c", "property": "electric field gradients and quadrupole couplings", "method": {"name": "r²SCAN", "program": "dft", "known_error": "In our tests on 74 crystals, 83 quadrupole couplings of various elements lay typically 10% from the measured ones, and within 25% four times in five, though small ones can be far off."}, "notes": ["The gradients are for atoms at rest. Vzz is the tensor's principal value of largest size. A coupling is the size of eQVzz/h, for the isotope's tabulated quadrupole moment Q (Stone, IAEA, INDC(NDS)-0833, 2021). A site's number counts its element's sites in the structure's order.", "Spin–orbit coupling is left out, which can move the gradients at and beside In. In our tests it moved some heavy elements' by next to nothing, and Bi's in Bi₂Se₃ by over half.", "The remaining notes are on the crystal's structure and ground state.", "The gap in r²SCAN is typically 20 to 30% too narrow, by our tests."], "caution": "Some of these results are doubtful; see the notes after them.", "structure": {"cell": {"a": 12.234, "b": 11.621, "c": 6.551, "beta": 101.7}, "sites": [["Y", "4e", 0, 0.0978, 0.25], ["In", "4e", 0, 0.7166, 0.25], ["Ga", "8f", 0.1886, 0.4145, 0.2881], ["S", "8f", 0.1185, 0.0926, 0.6478], ["S", "8f", 0.1269, 0.2552, 0.1042], ["S", "8f", 0.1387, 0.4206, 0.608]], "relaxed_in": "r²SCAN", "starting_structure": "a calculated one from the Alexandria database"}, "values": {"sites": {"Y": {"Vzz_1e21_V_per_m2": 2.95, "asymmetry": 0.02}, "In": {"Vzz_1e21_V_per_m2": -12.4, "asymmetry": 0.31, "isotope": "115In", "quadrupole_coupling_size_MHz": 231, "highest_NQR_line_MHz": 38.2}, "Ga": {"Vzz_1e21_V_per_m2": -2.3, "asymmetry": 0.87, "Vzz_axis": "at 13° to its shortest bond (to S)", "isotope": "69Ga", "quadrupole_coupling_size_MHz": 9.53, "highest_NQR_line_MHz": 5.33}, "S1": {"Vzz_1e21_V_per_m2": 7.95, "asymmetry": 0.6, "isotope": "33S", "quadrupole_coupling_size_MHz": 13.3, "highest_NQR_line_MHz": 7.06}, "S2": {"Vzz_1e21_V_per_m2": -11.3, "asymmetry": 0.92, "isotope": "33S", "quadrupole_coupling_size_MHz": 19.0, "highest_NQR_line_MHz": 10.7}, "S3": {"Vzz_1e21_V_per_m2": -15.6, "asymmetry": 0.25, "isotope": "33S", "quadrupole_coupling_size_MHz": 26.2, "highest_NQR_line_MHz": 13.2}}}, "ground_state": {"method": "r²SCAN", "program": "dft", "energy_above_hull_meV_per_atom": 51, "magnetic_order": "none"}, "notes_on_the_results": {"notes": ["By Löwdin's projections, Ga's p orbital along the axis of Vzz holds 0.56 electrons, and the two across it 0.54 each on average. These counts move charge from anions to cations, so they compare only between sites with like neighbours, and to about 0.03 electron. In our tests an imbalance of under 0.2 electron followed the gradient poorly.", "Where the asymmetry is near 1, Vzz's sign and axis say little."]}, "run_times": {"this_property": ["r²SCAN single point with electric field gradients (20 atoms, 90 k-points): 12 s on 16 vCPUs (AMD EPYC).", "r²SCAN single point (20 atoms, 90 k-points): 14 s on 16 vCPUs (AMD EPYC).", "Together these used 6.9 vCPU-minutes."]}}